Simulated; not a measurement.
{"formula": "Na3Ba2PaS6", "space_group": "C2/m", "property": "effective masses", "method": {"name": "r²SCAN+rVV10 without spin–orbit coupling or phonons, as the bare bands' conductivity masses, averaged over each edge's carriers at 300 K", "program": "The DFT code and BoltzTraP2 26.3.1"}, "notes": ["A carrier's mass is the harmonic mean over directions.", "The distance to the next band is the least at one k-point, among the states within 0.1 eV of the edge.", "A density-of-states mass gives the effective density of states at 300 K, and can lie under the conductivity mass where a band isn't parabolic.", "Values are capped at 50 mₑ. A heavier mass is only rough, and the interpolation's noise can make it far too light.", "In reality an actinide's 5f bands are much changed by spin–orbit coupling and by correlation, which are left out, so the figures for any edge that is made of them are only a rough guide.", "Coordinates of k are in the reciprocal axes of the conventional cell.", "The remaining notes are on the crystal's structure and ground state.", "Few compounds of Pa have been made, so a missing competing phase is likelier than usual.", "The gap in r²SCAN+rVV10 is typically 20 to 30% too narrow, by our tests.", "With spin–orbit coupling a gap in r²SCAN+rVV10 is usually too narrow, so it needn't be nearer the real one than the gap without."], "caution": "Some of these results are doubtful; see the notes after them.", "values": {"electron_mass_mₑ": 37, "electron_masses_by_direction_mₑ": {"at 4° from a": 23, "along b": 39, "at 4° from the normal to the ab plane": "over 50"}, "electron_density_of_states_mass_mₑ": 21, "effective_density_of_conduction_states_at_300_K_per_cm3": 2.4e+21, "conduction_bottom_at": "zone-boundary point k = (0.5, 0.5, −0.5)", "distance_to_the_next_conduction_band_eV": 0.16, "hole_mass_mₑ": 1.6, "hole_masses_by_direction_mₑ": {"at 7° from [10−1]": 1.2, "along b": 1.9, "at 12° from [101]": 2.1}, "hole_density_of_states_mass_mₑ": 2.8, "effective_density_of_valence_states_at_300_K_per_cm3": 1.2e+20, "valence_top_at": "zone-boundary point k = (0, 1, 0.5)", "distance_to_the_next_valence_band_eV": 0.13}, "structure": {"cell": {"a": 7.513, "b": 13.114, "c": 6.945, "beta": 111.31}, "sites": [["Na", "2a", 0, 0, 0], ["Na", "4g", 0, 0.3441, 0], ["Ba", "4h", 0, 0.1684, 0.5], ["Pa", "2d", 0, 0.5, 0.5], ["S", "4i", 0.2843, 0, 0.7286], ["S", "8j", 0.225, 0.3556, 0.7441]], "relaxed_in": "r²SCAN+rVV10", "starting_structure": "a calculated one from the Alexandria database"}, "ground_state": {"method": "r²SCAN+rVV10", "program": "dft", "energy_above_hull_meV_per_atom": 25, "magnetic_order": "none"}, "notes_on_the_results": {"notes": ["The conduction band comes within 0.02 eV of its bottom at the zone-boundary point k = (0, 1, 0.5) too.", "Electrons, whose edge lies at the zone-boundary point k = (0.5, 0.5, −0.5): 22.7 mₑ at 4° from a, 39.2 along b and 89 at 4° from the normal to the ab plane, with a harmonic mean of 37.1. Their band comes within 0.02 eV of that edge at the zone-boundary point k = (0, 1, 0.5), where the gap counts as direct. Their density-of-states mass, with all bands and valleys, is 20.9 mₑ. At the edge's own wavevector, the next band lies 0.35 eV higher. Among the states within 0.1 eV of the edge, that vertical distance falls to about 0.16 eV."], "on_the_method": {"known_error": "We have no test on bands as narrow as its electrons', whose masses depend strongly on the functional, and whose real carriers often hop as small polarons."}}, "run_times": {"this_property": ["r²SCAN+rVV10 single point with band energies, 5 runs (12 atoms, 36 k-points): from 9 s (bands at 320 k-points) to 24 s (bands at 285 k-points) on 16 vCPUs, summing to 77 s.", "BoltzTraP2, band interpolation and Boltzmann transport (12 atoms, 10 bands, 565 irreducible k-points): 8 s on 4 vCPUs (Intel Xeon).", "Together these used 21 vCPU-minutes."]}}